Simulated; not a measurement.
{"formula": "Ni2HTeO6", "space_group": "P1", "property": "band gap", "method": {"name": "HSE06, without phonons or spin–orbit coupling, but for the values that name the coupling", "program": "dft", "known_error": "In our tests on 44 magnetic insulators of 3d metals, HSE06 missed the measured gap, mostly an edge of absorption, by 0.7 eV on average, and was usually too wide."}, "notes": ["Whether the gap is direct is judged in the zone of the magnetic cell, which is twice as large as the crystal's primitive cell and folds its bands.", "That is with the moments along c, and is only an estimate, since a magnet's band edges may be other states in the two methods.", "The remaining notes are on the crystal's structure and ground state.", "r²SCAN+U can choose the wrong magnetic order, or give one to a crystal that really has none."], "structure": {"cell": {"a": 4.903, "b": 5.102, "c": 5.464, "alpha": 63.99, "beta": 89.53, "gamma": 60.98}, "sites": [["Ni", "1a", 0, 0, 0], ["Ni", "1a", 0.4673, 0.0499, 0.4532], ["H", "1a", 0.392, 0.522, 0.7057], ["Te", "1a", 0.7917, 0.4082, 0.4036], ["O", "1a", 0.0806, 0.2093, 0.2108], ["O", "1a", 0.1859, 0.2143, 0.6678], ["O", "1a", 0.4047, 0.5291, 0.2003], ["O", "1a", 0.5852, 0.5346, 0.6937], ["O", "1a", 0.7173, 0.8615, 0.2277], ["O", "1a", 0.8322, 0.9707, 0.6583]], "relaxed_in": "r²SCAN+U (U = 2.4 eV on Ni)", "starting_structure": "a calculated one from the Alexandria database"}, "values": {"band_gap_eV": 2.12, "gap_type": "indirect, but nearly direct", "least_direct_gap_eV": 2.14, "band_gap_with_spin_orbit_eV": 2.12, "sizes_of_the_largest_moments_within_atomic_spheres_μB": {"Ni": 1.7}}, "ground_state": {"method": "r²SCAN+U", "program": "dft", "energy_above_hull_meV_per_atom": 80, "band_gap_eV": 0.81, "band_gap_with_spin_orbit_eV": 0.8, "magnetic_order": "antiferromagnetic"}, "notes_on_the_results": {"notes": ["Spin–orbit coupling doesn't change the gap in r²SCAN+U on this structure, and so is taken not to change HSE06's."]}, "run_times": {"this_property": ["HSE06 single point with band energies (20 atoms, 36 k-points, bands at 4 k-points, spin-polarised): 1.8 min on 16 vCPUs (Intel Xeon)."]}}